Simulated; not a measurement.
{"formula": "C10H9BrRu", "space_group": "P2_1/m", "property": "orbital make-up of the electronic states", "method": {"name": "r²SCAN+rVV10, with Löwdin's projections of the states", "program": "our DFT code", "known_error": "In our tests on 61 crystals, our DFT code and VASP agreed within 0.05 eV on a centre and 1 point on a share nine times in ten, but another choice of orbitals often changes a share by 10 to 60% of itself, and typically moves a centre by 0.1 eV, or by 0.3 for an early metal's d and 0.7 for a metal's p."}, "notes": ["Our DFT code projects the states on free atoms' orbitals, made orthogonal by Löwdin's method, and our own script averages over energy, so counts and shares are approximate.", "A shell's centre is the mean energy of the middle 80% of its filled states, over all its element's atoms, and its marks are the means around their 10% and 90% points. Its count includes its share of the bonds, so a formally empty shell has one too.", "Energies are from the valence-band top, and states are counted down to −12 eV, or −17 for C 2p and Br 4p. A shell may have gaps between its marks, so its centre is a mean and needn't be a level. Weight in a distant band can pull a mark far out, and the centre too.", "The shares of the highest filled and the lowest empty state are means over any states that are degenerate with them. Those within 0.3 eV can differ, since a flatter band nearby can outweigh that state.", "The rest of the states lies in shells that aren't named, such as most elements' outer s, or in no orbital, as between the atoms. Most metals' empty p shells aren't projected on, so their neighbours' counts and shares take in part of that weight.", "These states are calculated without spin–orbit coupling, which would split Br 4p.", "The remaining notes are on the crystal's structure and ground state.", "In a crystal of molecules, the gap in r²SCAN+rVV10 was typically 35 to 45% narrower than by G₀W₀ in our tests."], "structure": {"cell": {"a": 6.997, "b": 8.861, "c": 7.26, "beta": 108.83}, "sites": [["Ru", "2e", 0.2311, 0.25, 0.4922], ["C", "2e", 0.3544, 0.25, 0.8036], ["C", "2e", 0.471, 0.25, 0.3623], ["C", "4f", 0.0307, 0.1693, 0.6491], ["C", "4f", 0.1485, 0.1694, 0.1912], ["C", "4f", 0.2321, 0.1183, 0.7456], ["C", "4f", 0.348, 0.1195, 0.297], ["H", "2e", 0.6296, 0.25, 0.4462], ["H", "4f", 0.021, 0.0972, 0.1223], ["H", "4f", 0.0977, 0.596, 0.412], ["H", "4f", 0.283, 0.003, 0.7746], ["H", "4f", 0.3977, 0.0037, 0.3219], ["Br", "2e", 0.6323, 0.25, 0.9511]], "relaxed_in": "r²SCAN+rVV10", "starting_structure": "a measured one from the Crystallography Open Database"}, "values": {"filled_shells": {"Ru 4d": {"electrons_per_atom": 6.8, "centre_eV": -0.72, "lower_mark_eV": -4.3, "upper_mark_eV": 0.0}, "C 2p": {"electrons_per_atom": 3.1, "centre_eV": null, "lower_mark_eV": null, "upper_mark_eV": -1.4}, "H 1s": {"electrons_per_atom": 0.7, "centre_eV": -6.7, "lower_mark_eV": -9.2, "upper_mark_eV": -4.5}, "Br 4p": {"electrons_per_atom": 5.1, "centre_eV": -3.06, "lower_mark_eV": -6.4, "upper_mark_eV": -1.4}}, "shares_within_0.3_eV_of_the_valence_band_top_percent": {"Ru 4d": 81, "C 2p": 13, "Br 4p": 2, "H 1s": 1, "the rest": 3}, "shares_within_0.3_eV_of_the_conduction_band_bottom_percent": {"C 2p": 38, "Ru 4d": 34, "Br 4p": 10, "H 1s": 2, "the rest": 15}, "shares_of_the_highest_filled_state_percent": {"Ru 4d": 82, "C 2p": 6, "H 1s": 2, "Br 4p": 1, "the rest": 8}, "shares_of_the_lowest_empty_state_percent": {"Ru 4d": 49, "C 2p": 41, "H 1s": 1, "the rest": 8}}, "ground_state": {"method": "r²SCAN+rVV10", "program": "our DFT code", "energy_above_hull_meV_per_atom": 219, "magnetic_order": "none"}, "notes_on_the_results": {"notes": ["Part of C 2p lies far down, among the s bands, which pull its lower mark down to −10.8 eV, and can pull its centre too, which comes out at −5.40 eV, so neither is given as a value."]}, "run_times": {"this_property": ["Our DFT code, r²SCAN+rVV10 single point with density of states (42 atoms, 48 k-points, 504-point k-mesh for the density of states): 70 s on 16 vCPUs (AMD EPYC)."]}}